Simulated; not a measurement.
{"formula": "C6H20CuN10", "space_group": "P-1", "property": "relaxed structure and formation energy", "method": {"name": "r²SCAN+rVV10", "program": "dft", "known_error": "On molecular and organic crystals with hydrogen in our tests, none with a Hubbard U, it put 14 formation energies 0.1 eV per atom below their measured enthalpies, and made volumes 5% too small, on average. Its competing phases and elements may have used any of our builds. Put on one zero, their energies agreed within 0.13 meV per atom in nine of ten, but about one magnetic run in fifty ended in another state."}, "notes": ["The hull is built from a list of measured and predicted phases of these elements, in the same method. Most of those were relaxed by a learned potential and then loosely by DFT, which in a few left the potential's cell as it was.", "In our tests the cohesive energies of 22 transition metals missed by 0.4 eV per atom on average, and a compound carries its elements' errors in proportion.", "The formation energy leaves out zero-point energy, which matters with so much hydrogen, and in our tests those of compounds rich in N–H bonds lay 0.06 to 0.19 eV per atom below their measured enthalpies.", "The cohesive energy is relative to free atoms, and not to free molecules.", "An organic compound can lie far above the hull and still keep, since its bonds change only over high barriers.", "The groups are judged by their atoms' distances, and leave out bonds to metals.", "A label such as C1 counts that element's sites, in the structure's order.", "The formation energy is relative to fcc Cu, graphite, N₂ molecules and H₂ molecules.", "Our list of phases has no other structure of this formula, so none was compared.", "r²SCAN makes azides too stable beside N₂. In our tests without dispersion, 11 metal azides all came out below their measured formation enthalpies (Gray and Waddington, 1956, Proc. R. Soc. Lond. A 235, 106), by 0.5 to 1.1 eV for each N₃ group. So an azide can seem stable though the real one would release energy by giving off N₂.", "Without a U, the gap in r²SCAN+rVV10 of a compound with moments on an open d shell can be several times too narrow.", "r²SCAN+rVV10 can choose the wrong magnetic order, or give one to a crystal that really has none."], "caution": "Some of these results are doubtful; see the notes after them.", "values": {"formation_energy_eV_per_atom": -0.086, "energy_above_hull_meV_per_atom": 189, "cohesive_energy_eV_per_atom": 4.01, "band_gap_eV": 1.62, "gap_is_direct": false, "least_direct_gap_eV": 1.98, "density_g_per_cm3": 1.65, "volume_Å3_per_atom": 8.03, "magnetic_order": "ferromagnetic", "kind_of_order_is_decided_in_this_method": false, "net_moment_μB_per_formula_unit": 1.0, "covalent_groups_of_non_metals_per_formula_unit": {"C3H10N2": 2, "N3": 2}, "dimensions_of_bonding": 0, "is_polar": false, "nearest_neighbours_Å": {"N–H": 1.02, "C–H": 1.09, "N–N": 1.17, "Cu–N": 2.04}, "neighbours": {"Cu": "6 N (4 at 2.04 and 2 at 2.61 Å) [CuN₆ octahedron, uneven bonds, angles 84 to 96°; 2 more N at 2.99 Å]", "C1 and C3": "2 H at 1.09 to 1.10 Å (108° apart), 1 N at 1.48 Å and 1 C at 1.52 Å (N–C–C 112°)", "C2": "2 H at 1.09 Å (106° apart) and 2 C at 1.52 Å (C–C–C 115°)", "N1 and N3": "2 H at 1.02 to 1.03 Å (105 to 107° apart), 1 C at 1.48 Å and 1 Cu at 2.04 Å (C–N–Cu 115 to 119°)", "N2": "1 N at 1.17 Å and 1 Cu at 2.61 Å (N–N–Cu 97°)", "N4": "1 N at 1.18 Å", "N5": "2 N at 1.17 and 1.18 Å (180° apart)", "H1, H3, H5, H6, H7 and H9": "1 C at 1.09 to 1.10 Å", "H2 and H4": "1 N at 1.02 to 1.03 Å, facing 1 N at 2.06 to 2.13 Å (N–H···N 154 to 159°)", "H8": "1 N at 1.03 Å, facing 1 N at 1.90 Å (N–H···N 166°)", "H10": "1 N at 1.02 Å, facing 1 N at 2.28 Å (N–H···N 172°)"}, "lowest_mixture_of_other_formulas": [{"formula": "NH3", "space_group": "P2_13", "share_of_atoms": 0.54, "formation_energy_eV_per_atom": -0.365, "structure_is_from": "the Materials Project"}, {"formula": "C3H6N6", "space_group": "P2_1/c", "share_of_atoms": 0.338, "formation_energy_eV_per_atom": -0.23}, {"formula": "C", "share_of_atoms": 0.095}, {"formula": "Cu", "share_of_atoms": 0.027}], "energy_above_that_mixture_meV_per_atom": 189}, "measured": ["Measured at 296 K: a = 6.687 Å, b = 6.774 Å, c = 8.245 Å, α = 93.30°, β = 98.31° and γ = 119.45° (Acta Crystallographica E, 2010; COD 2225629). The relaxed volume is 6.6% smaller. In the measured cell, the relaxed fractional coordinates put every atom but H within 0.13 Å of its measured place, and every H within 0.31 Å. A measured place of H is often rough, above all where it was found with X-rays, which hardly see H and put it too near the atom that it is bonded to.", "Measured: volume 8.60 Å³/atom (296 K, diffraction)."], "structure": {"cell": {"a": 6.493, "b": 6.62, "c": 8.162, "alpha": 92.05, "beta": 98.93, "gamma": 120.07}, "sites": [["Cu", "1a", 0, 0, 0], ["C", "2i", 0.0399, 0.7421, 0.702], ["C", "2i", 0.2021, 0.3048, 0.3961], ["C", "2i", 0.2675, 0.1214, 0.3538], ["N", "2i", 0.0457, 0.752, 0.884], ["N", "2i", 0.2697, 0.3399, 0.8401], ["N", "2i", 0.3045, 0.1148, 0.1799], ["N", "2i", 0.4175, 0.7445, 0.1512], ["N", "2i", 0.426, 0.298, 0.8447], ["H", "2i", 0.0713, 0.6018, 0.6611], ["H", "2i", 0.0966, 0.4044, 0.096], ["H", "2i", 0.1227, 0.9453, 0.3663], ["H", "2i", 0.1985, 0.7575, 0.9457], ["H", "2i", 0.1892, 0.9086, 0.6787], ["H", "2i", 0.1988, 0.3161, 0.5296], ["H", "2i", 0.3452, 0.4779, 0.3761], ["H", "2i", 0.3695, 0.0039, 0.1655], ["H", "2i", 0.4329, 0.1591, 0.4412], ["H", "2i", 0.4376, 0.2782, 0.1628]], "relaxed_in": "r²SCAN+rVV10", "before_relaxation": {"source": "a measured one from the Crystallography Open Database", "space_group": "P-1", "cell": {"a": 6.687, "b": 6.774, "c": 8.245, "alpha": 93.3, "beta": 98.31, "gamma": 119.45}, "sites": [["Cu", "1a", 0, 0, 0], ["C", "2i", 0.0345, 0.7286, 0.7101], ["C", "2i", 0.1953, 0.3138, 0.3892], ["C", "2i", 0.2523, 0.1281, 0.353], ["N", "2i", 0.0381, 0.7476, 0.8904], ["N", "2i", 0.2752, 0.3278, 0.8374], ["N", "2i", 0.2889, 0.109, 0.1806], ["N", "2i", 0.4213, 0.7526, 0.1503], ["N", "2i", 0.4271, 0.2879, 0.8437], ["H", "2i", 0.0588, 0.6036, 0.6767], ["H", "2i", 0.078, 0.368, 0.093], ["H", "2i", 0.1251, 0.9825, 0.37], ["H", "2i", 0.145, 0.739, 0.94], ["H", "2i", 0.1619, 0.8689, 0.6864], ["H", "2i", 0.1916, 0.3312, 0.5062], ["H", "2i", 0.3207, 0.4574, 0.3679], ["H", "2i", 0.338, 0.017, 0.173], ["H", "2i", 0.3929, 0.1612, 0.43], ["H", "2i", 0.398, 0.241, 0.169]]}}, "notes_on_the_results": {"notes": ["DFT reaches this structure both by itself and after a learned potential has taken the relaxation's first steps. No distortion of lower symmetry was looked for, except any that an order of spins or orbitals brings, so the crystal may be unstable against one.", "Another state ties with parallel spins, which are shown by convention.", "The lowest orders that were compared lie within 1 meV per magnetic atom of each other, so in this method the crystal would order only below about 10 K, if at all, unless other pairs of spins couple more strongly.", "Its volume ends 7% smaller than in the measured structure from which it began. The calculation leaves out thermal and zero-point expansion.", "The strongest bonds, judged by their lengths, form separate CuC₆N₄H₂₀ and N₃ groups, and the shortest contact between those is N–H at 1.90 Å. Between atoms other than H it is Cu–N at 2.61 Å.", "The relaxed crystal is itself among the listed phases, and the Materials Project or the COD lists a sample in its space group.", "The magnetic order is undecided, since the lowest states are too close to rank with confidence.", "The band gap runs from the top of the valence bands at the zone-boundary point k = (0, 0, 0.5) in the majority spin to the bottom of the conduction bands at the zone-boundary point k = (−0.5, 0.5, 0.5) in the other. The least direct gap within one spin lies at a point near k = (0.61, −0.3, 0.18). Here k is in the reciprocal axes of the conventional cell."]}, "run_times": {"relaxation_and_ground_state": ["The learned potential PET-MAD, first guess at the structure, which DFT may not use (37 atoms): 29 s on 4 vCPUs (AMD EPYC).", "r²SCAN+rVV10 single point, 16 runs: from 5 s (37 atoms, 3×3×3 k-mesh, light settings) to 12 s (74 atoms, 12 k-points, spin-polarised, light settings) on 16 vCPUs (AMD EPYC), summing to 2.3 min.", "r²SCAN+rVV10 relaxation, 5 runs (spin-polarised): from 17 s (37 atoms, 18 k-points, 10 steps) to 39 s (74 atoms, 72 k-points, 2 steps) on 16 vCPUs, summing to 2.4 min.", "r²SCAN+rVV10 single point with band energies, 2 runs (37 atoms, 144 k-points, spin-polarised): 33 s (bands at 97 k-points) and 56 s (bands at 156 k-points) on 16 vCPUs (AMD EPYC).", "Together these used 1.7 vCPU-hours."]}}